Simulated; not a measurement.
{"formula": "C4H10Cl2S2Zn", "space_group": "P2_1/c", "property": "effective masses", "method": {"name": "r²SCAN+rVV10 without spin–orbit coupling or phonons, as the bare bands' conductivity masses, averaged over each edge's carriers at 300 K", "program": "The DFT code and BoltzTraP2 26.3.1"}, "notes": ["A carrier's mass is the harmonic mean over directions.", "The distance to the next band is the least at one k-point, among the states within 0.1 eV of the edge.", "Coordinates of k are in the reciprocal axes of the conventional cell.", "The remaining notes are on the crystal's structure and ground state.", "In a crystal of molecules, the gap in r²SCAN+rVV10 was typically 35 to 45% narrower than by G₀W₀ in our tests."], "caution": "Some of these results are doubtful; see the notes after them.", "structure": {"cell": {"a": 7.18, "b": 17.217, "c": 8.995, "beta": 124.48}, "sites": [["Zn", "4e", 0.1549, 0.1076, 0.1517], ["C", "4e", 0.3242, 0.6326, 0.1821], ["C", "4e", 0.3362, 0.6468, 0.0212], ["C", "4e", 0.3816, 0.2213, 0.8425], ["C", "4e", 0.4585, 0.0244, 0.7322], ["H", "4e", 0.1583, 0.6095, 0.1374], ["H", "4e", 0.2088, 0.6896, 0.9324], ["H", "4e", 0.2347, 0.1938, 0.8271], ["H", "4e", 0.3003, 0.5943, 0.9411], ["H", "4e", 0.3041, 0.0454, 0.7146], ["H", "4e", 0.3474, 0.6867, 0.2539], ["H", "4e", 0.3618, 0.2226, 0.7134], ["H", "4e", 0.4336, 0.0172, 0.6018], ["H", "4e", 0.4014, 0.5641, 0.684], ["H", "4e", 0.4645, 0.6903, 0.5584], ["S", "4e", 0.3948, 0.182, 0.4261], ["S", "4e", 0.4662, 0.0667, 0.1477], ["Cl", "4e", 0.0087, 0.0117, 0.2177], ["Cl", "4e", 0.0617, 0.6923, 0.5625]], "relaxed_in": "r²SCAN+rVV10", "starting_structure": "a measured one from the Crystallography Open Database"}, "values": {"electron_mass_mₑ": 3.5, "electron_masses_by_direction_mₑ": {"along b": 2.8, "at 8° from c": 3.3, "at 8° from the normal to the bc plane": 4.9}, "electron_density_of_states_mass_mₑ": 5.7, "effective_density_of_conduction_states_at_300_K_per_cm3": 3.4e+20, "conduction_bottom_at": "zone-boundary point k = (0, 0.5, 0)", "distance_to_the_next_conduction_band_eV": 0.0, "hole_mass_mₑ": 5.0, "hole_masses_by_direction_mₑ": {"along c": 2.6, "along b": 5.8, "normal to the bc plane": 22}, "hole_density_of_states_mass_mₑ": 6.6, "effective_density_of_valence_states_at_300_K_per_cm3": 4.2e+20, "valence_top_at": "near k = (0.43, 0, −0.06)", "distance_to_the_next_valence_band_eV": 0.0}, "ground_state": {"method": "r²SCAN+rVV10", "program": "dft", "energy_above_hull_meV_per_atom": 27, "magnetic_order": "none"}, "notes_on_the_results": {"notes": ["Two bands meet at the conduction bottom, to within 5 meV.", "HSE06 puts the conduction bottom at Γ, so the electrons' masses may differ from these.", "HSE06 puts the valence top at zone-boundary point k = (0.5, 0, 0), so the holes' masses may differ from these."], "on_the_method": {"known_error": "We have no test on crystals of molecules or on bands as narrow as its electrons' and holes', whose masses depend strongly on the functional, and whose real carriers often hop as small polarons."}}, "run_times": {"this_property": ["r²SCAN+rVV10 single point with band energies, 7 runs (76 atoms, 12 k-points): from 6 s (bands at 2 k-points) to 2.1 min (bands at 320 k-points) on 16 vCPUs, summing to 6.4 min.", "BoltzTraP2, band interpolation and Boltzmann transport (76 atoms, 14 bands, 424 irreducible k-points): 9 s on 4 vCPUs (AMD EPYC).", "Together these used 1.7 vCPU-hours."]}}